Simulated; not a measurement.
{"formula": "Pb2Bi2Se5", "space_group": "P-3m1", "property": "electronic permittivity and Born charges", "method": {"name": "HSE06 perturbation theory, with the ions held, on the structure from r²SCAN+rVV10", "program": "dft", "known_error": "In our tests of HSE06 on 19 crystals without moments, the electronic permittivity was typically 2% from the measured one, and at worst 35% too low."}, "notes": ["Those differ slightly, which adds to the error of any difference between the runs, and can by itself fail a check.", "The structure's stability wasn't tested in HSE06.", "The remaining notes are on the crystal's structure and ground state.", "The ground state's two gaps alone don't show whether spin–orbit coupling has inverted the bands.", "Without spin–orbit coupling, the gap in r²SCAN+rVV10 of a compound of Pb, Bi or Po can be far wider than the real one, as it is in PbTe and Bi₂Te₃.", "With spin–orbit coupling a gap in r²SCAN+rVV10 is usually too narrow, unless the bands are inverted, so it needn't be nearer the real one than the gap without."], "caution": "Some of these results are doubtful; see the notes after them.", "structure": {"cell": {"a": 4.223, "c": 16.877}, "sites": [["Pb", "2d", "1/3", "2/3", 0.1089], ["Bi", "2c", 0, 0, 0.3298], ["Se", "1a", 0, 0, 0], ["Se", "2d", "1/3", "2/3", 0.4186], ["Se", "2d", "1/3", "2/3", 0.7833]], "relaxed_in": "r²SCAN+rVV10", "starting_structure": "a calculated one from the Materials Project"}, "values": {"electronic_permittivity": null, "refractive_index": null, "principal_refractive_indices": null, "birefringence": null, "reflectance_below_the_gap": null, "electronic_polarisability_Å3_per_formula_unit": null, "electronic_permittivity_tensor": null, "born_charges_e": null}, "ground_state": {"method": "r²SCAN+rVV10", "program": "dft", "energy_above_hull_meV_per_atom": 3, "magnetic_order": "none"}, "notes_on_the_results": {"notes": ["The numbers that follow are only as calculated, and are too unsure to count as results. The response to a field didn't converge with the k-points of our usual mesh, and no finer one was run.", "Electronic permittivity ε∞, with the ions held: 16.10 in the plane of a and b and 11.85 along c, with a mean of 14.69. Well below the gap and above the vibrations, the mean gives a refractive index of 3.832, and the birefringence is 0.570, with the lower index for a field along c.", "Born charges in e, as means over directions: Pb +4.36 (principal values +3.84, +4.62 and +4.62), Bi +5.51 (principal values +2.88, +6.83 and +6.83), Se1 −4.40 (principal values −4.66, −4.66 and −3.88), Se2 −3.16 (principal values −4.22, −4.22 and −1.02), Se3 −4.52 (principal values −4.90, −4.90 and −3.76).", "Where the gap without exact exchange is narrow or closed, as it is here, HSE06's electronic permittivity can be far off.", "Spin–orbit coupling more than halves the gap in r²SCAN+rVV10, so these values, which leave it out, may be far off."]}, "run_times": {"this_property": ["HSE06 single point (9 atoms, 36 k-points): 21 s on 16 vCPUs (Intel Xeon).", "HSE06 DFPT permittivity and Born charges with their ground state (9 atoms, 36 k-points): 6.7 min on 32 vCPUs (Intel Xeon).", "r²SCAN DFPT permittivity and Born charges with their ground state (9 atoms, 36 k-points): 1.9 min on 4 vCPUs (Intel Xeon).", "r²SCAN DFPT permittivity and Born charges with their ground state (9 atoms, 225 k-points, 1,152-point k-mesh for the density and further k-points of its own for the field's response): 53 s on 16 vCPUs (AMD EPYC).", "Together these used 4.0 vCPU-hours."]}}